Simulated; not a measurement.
{"formula": "YbTe", "space_group": "Fm-3m", "property": "stiffness", "units": {"bulk modulus": "GPa", "isotropic shear modulus": "GPa", "isotropic Young's modulus": "GPa", "elastic constant C₁₁": "GPa", "elastic constant C₁₂": "GPa", "elastic constant C₁₃": "GPa", "elastic constant C₃₃": "GPa", "elastic constant C₄₄": "GPa", "elastic constant C₆₆": "GPa"}, "notes": ["The starting structure is a measured one from the Crystallography Open Database, with 2 atoms in the primitive cell.", "A method without structure_from relaxed the crystal itself. Its time sums all of its runs on this crystal, with any search of magnetic orders. A method with structure_from starts from that ground state, whose runs its time leaves out, and so does one with relaxed_again_from, which then relaxes the crystal by its own method. Runs on elements and free atoms, which many crystals share, are mostly left out too. Machines differ, so like runs' times can differ severalfold. K-points are counted before symmetry."], "calculated": {"learned potentials": [{"method": "PET-OMat, Reuss's bound at 300 K, on a structure that the potential relaxed and DFT didn't", "program": "the learned potential PET-OMat", "relaxed_again_from": "r²SCAN+rVV10", "calculation": "quasi-harmonic phonons in a learned potential", "values": {"bulk modulus": 61.2}, "details": {"bulk modulus": "and 65.0 at 0 K without vibrations"}, "vCPU_hours": 0.033, "longest_run": "The learned potential PET-OMat, relaxation, and quasi-harmonic phonons in supercells (2-atom unit cell): 23 s on 4 vCPUs (AMD EPYC)"}], "the local density approximation": [{"method": "LDA", "program": "our DFT code", "structure_from": "LDA", "calculation": "small strains", "values": {"bulk modulus": 50.0, "isotropic shear modulus": 34.4, "isotropic Young's modulus": 84.0, "isotropic Poisson's ratio": 0.22, "elastic constant C₁₁": 138, "elastic constant C₁₂": 6.0, "elastic constant C₁₃": 6.0, "elastic constant C₃₃": 138, "elastic constant C₄₄": 21.6, "elastic constant C₆₆": 21.6}, "vCPU_hours": 0.11, "longest_run": "Our DFT code, LDA relaxation in a fixed cell for the elastic constants (2 atoms, 19×19×19 k-mesh, 1 step): 13 s on 16 vCPUs (Intel Xeon)"}], "GGAs": [{"method": "AM05", "program": "VASP 6.6.1", "structure_from": "AM05", "calculation": "small strains", "values": {"bulk modulus": 42.6, "isotropic shear modulus": 30.3, "isotropic Young's modulus": 73.6, "isotropic Poisson's ratio": 0.212, "elastic constant C₁₁": 116, "elastic constant C₁₂": 5.8, "elastic constant C₁₃": 5.8, "elastic constant C₃₃": 116, "elastic constant C₄₄": 19.9, "elastic constant C₆₆": 19.9}}, {"method": "BLYP", "program": "our DFT code", "structure_from": "BLYP", "calculation": "small strains", "values": {"bulk modulus": 32.8, "isotropic shear modulus": 24.5, "isotropic Young's modulus": 58.8, "isotropic Poisson's ratio": 0.201, "elastic constant C₁₁": 78.3, "elastic constant C₁₂": 10.1, "elastic constant C₁₃": 10.1, "elastic constant C₃₃": 78.3, "elastic constant C₄₄": 19.6, "elastic constant C₆₆": 19.6}, "vCPU_hours": 0.076, "longest_run": "Our DFT code, BLYP relaxation in a fixed cell for the elastic constants (2 atoms, 18×18×18 k-mesh, 1 step): 9 s on 16 vCPUs (Intel Xeon)"}, {"method": "PBE", "program": "our DFT code", "structure_from": "PBE", "calculation": "small strains", "values": {"bulk modulus": 37.9, "isotropic shear modulus": 27.3, "isotropic Young's modulus": 66.1, "isotropic Poisson's ratio": 0.209, "elastic constant C₁₁": 99.4, "elastic constant C₁₂": 7.2, "elastic constant C₁₃": 7.2, "elastic constant C₃₃": 99.4, "elastic constant C₄₄": 19.0, "elastic constant C₆₆": 19.0}, "vCPU_hours": 0.15, "longest_run": "Our DFT code, PBE relaxation in a fixed cell for the elastic constants (2 atoms, 18×18×18 k-mesh, 1 step): 23 s on 16 vCPUs (Intel Xeon)"}, {"method": "PBEsol", "program": "our DFT code", "structure_from": "PBEsol", "calculation": "small strains", "values": {"bulk modulus": 44.6, "isotropic shear modulus": 31.2, "isotropic Young's modulus": 75.9, "isotropic Poisson's ratio": 0.217, "elastic constant C₁₁": 122, "elastic constant C₁₂": 5.9, "elastic constant C₁₃": 5.9, "elastic constant C₃₃": 122, "elastic constant C₄₄": 20.0, "elastic constant C₆₆": 20.0}, "vCPU_hours": 0.13, "longest_run": "Our DFT code, PBEsol relaxation in a fixed cell for the elastic constants (2 atoms, 19×19×19 k-mesh, 1 step): 22 s on 16 vCPUs (Intel Xeon)"}, {"method": "PBEsol, Reuss's bound at 300 K, on the crystal relaxed again in that", "program": "Our DFT code; the learned potential PET-OMat", "relaxed_again_from": "r²SCAN+rVV10", "calculation": "quasi-harmonic phonons", "notes": ["Learned potentials only chose its wavevectors and screened its stability."], "values": {"bulk modulus": 42.6}, "details": {"bulk modulus": "and 45.0 at 0 K without vibrations"}, "vCPU_hours": 0.63, "longest_run": "Our DFT code, PBEsol single point (8 atoms, 120 k-points): 80 s on 4 vCPUs (Intel Xeon)"}, {"method": "revPBE", "program": "our DFT code", "structure_from": "revPBE", "calculation": "small strains", "values": {"bulk modulus": 33.7, "isotropic shear modulus": 25.1, "isotropic Young's modulus": 60.4, "isotropic Poisson's ratio": 0.201, "elastic constant C₁₁": 86.5, "elastic constant C₁₂": 7.3, "elastic constant C₁₃": 7.3, "elastic constant C₃₃": 86.5, "elastic constant C₄₄": 18.4, "elastic constant C₆₆": 18.4}, "vCPU_hours": 0.14, "longest_run": "Our DFT code, revPBE relaxation in a fixed cell for the elastic constants (2 atoms, 18×18×18 k-mesh, 1 step): 23 s on 16 vCPUs (Intel Xeon)"}, {"method": "RPBE", "program": "our DFT code", "structure_from": "RPBE", "calculation": "small strains", "values": {"bulk modulus": 32.4, "isotropic shear modulus": 24.4, "isotropic Young's modulus": 58.5, "isotropic Poisson's ratio": 0.199, "elastic constant C₁₁": 82.4, "elastic constant C₁₂": 7.4, "elastic constant C₁₃": 7.4, "elastic constant C₃₃": 82.4, "elastic constant C₄₄": 18.2, "elastic constant C₆₆": 18.2}, "vCPU_hours": 0.08, "longest_run": "Our DFT code, RPBE relaxation in a fixed cell for the elastic constants (2 atoms, 18×18×18 k-mesh, 1 step): 9 s on 16 vCPUs (Intel Xeon)"}], "GGAs with dispersion forces": [{"method": "BEEF-vdW", "program": "VASP 6.6.1", "structure_from": "BEEF-vdW", "calculation": "small strains", "values": {"bulk modulus": 32.4, "isotropic shear modulus": 25.2, "isotropic Young's modulus": 60.1, "isotropic Poisson's ratio": 0.191, "elastic constant C₁₁": 83.9, "elastic constant C₁₂": 6.7, "elastic constant C₁₃": 6.7, "elastic constant C₃₃": 83.9, "elastic constant C₄₄": 18.8, "elastic constant C₆₆": 18.8}}, {"method": "optB86b-vdW", "program": "VASP 6.6.1", "structure_from": "optB86b-vdW", "calculation": "small strains", "values": {"bulk modulus": 43.7, "isotropic shear modulus": 30.2, "isotropic Young's modulus": 73.7, "isotropic Poisson's ratio": 0.219, "elastic constant C₁₁": 118, "elastic constant C₁₂": 6.6, "elastic constant C₁₃": 6.6, "elastic constant C₃₃": 118, "elastic constant C₄₄": 19.6, "elastic constant C₆₆": 19.6}}, {"method": "optB88-vdW", "program": "VASP 6.6.1", "structure_from": "optB88-vdW", "calculation": "small strains", "values": {"bulk modulus": 41.2, "isotropic shear modulus": 29.2, "isotropic Young's modulus": 70.9, "isotropic Poisson's ratio": 0.213, "elastic constant C₁₁": 109, "elastic constant C₁₂": 7.1, "elastic constant C₁₃": 7.1, "elastic constant C₃₃": 109, "elastic constant C₄₄": 19.7, "elastic constant C₆₆": 19.7}}, {"method": "PBE+D3", "program": "our DFT code", "structure_from": "PBE+D3", "calculation": "small strains", "values": {"bulk modulus": 43.7, "isotropic shear modulus": 31.2, "isotropic Young's modulus": 75.5, "isotropic Poisson's ratio": 0.212, "elastic constant C₁₁": 124, "elastic constant C₁₂": 3.8, "elastic constant C₁₃": 3.8, "elastic constant C₃₃": 124, "elastic constant C₄₄": 19.5, "elastic constant C₆₆": 19.5}, "vCPU_hours": 0.089, "longest_run": "Our DFT code, PBE+D3 relaxation in a fixed cell for the elastic constants (2 atoms, 19×19×19 k-mesh, 1 step): 11 s on 16 vCPUs (Intel Xeon)"}, {"method": "rev-vdW-DF2", "program": "VASP 6.6.1", "structure_from": "rev-vdW-DF2", "calculation": "small strains", "values": {"bulk modulus": 40.0, "isotropic shear modulus": 29.9, "isotropic Young's modulus": 71.9, "isotropic Poisson's ratio": 0.201, "elastic constant C₁₁": 113, "elastic constant C₁₂": 3.6, "elastic constant C₁₃": 3.6, "elastic constant C₃₃": 113, "elastic constant C₄₄": 19.5, "elastic constant C₆₆": 19.5}}, {"method": "revPBE+D3", "program": "our DFT code", "structure_from": "revPBE+D3", "calculation": "small strains", "values": {"bulk modulus": 44.1, "isotropic shear modulus": 32.2, "isotropic Young's modulus": 77.8, "isotropic Poisson's ratio": 0.206, "elastic constant C₁₁": 131, "elastic constant C₁₂": 0.8, "elastic constant C₁₃": 0.8, "elastic constant C₃₃": 131, "elastic constant C₄₄": 19.4, "elastic constant C₆₆": 19.4}, "vCPU_hours": 0.067, "longest_run": "Our DFT code, revPBE+D3 relaxation in a fixed cell for the elastic constants (2 atoms, 19×19×19 k-mesh, 1 step): 8 s on 16 vCPUs (Intel Xeon)"}, {"method": "rVV10", "program": "VASP 6.6.1", "structure_from": "rVV10", "calculation": "small strains", "values": {"bulk modulus": 41.1, "isotropic shear modulus": 28.0, "isotropic Young's modulus": 68.4, "isotropic Poisson's ratio": 0.222, "elastic constant C₁₁": 106, "elastic constant C₁₂": 8.5, "elastic constant C₁₃": 8.5, "elastic constant C₃₃": 106, "elastic constant C₄₄": 18.9, "elastic constant C₆₆": 18.9}}, {"method": "vdW-DF-cx", "program": "VASP 6.6.1", "structure_from": "vdW-DF-cx", "calculation": "small strains", "values": {"bulk modulus": 45.8, "isotropic shear modulus": 31.1, "isotropic Young's modulus": 76.1, "isotropic Poisson's ratio": 0.223, "elastic constant C₁₁": 124, "elastic constant C₁₂": 6.6, "elastic constant C₁₃": 6.6, "elastic constant C₃₃": 124, "elastic constant C₄₄": 19.7, "elastic constant C₆₆": 19.7}}, {"method": "vdW-DF2", "program": "VASP 6.6.1", "structure_from": "vdW-DF2", "calculation": "small strains", "values": {"bulk modulus": 34.8, "isotropic shear modulus": 24.5, "isotropic Young's modulus": 59.6, "isotropic Poisson's ratio": 0.214, "elastic constant C₁₁": 83.0, "elastic constant C₁₂": 10.7, "elastic constant C₁₃": 10.7, "elastic constant C₃₃": 83.0, "elastic constant C₄₄": 18.8, "elastic constant C₆₆": 18.8}}, {"method": "vdW-DF3-opt2", "program": "VASP 6.6.1", "structure_from": "vdW-DF3-opt2", "calculation": "small strains", "values": {"bulk modulus": 42.8, "isotropic shear modulus": 30.4, "isotropic Young's modulus": 73.8, "isotropic Poisson's ratio": 0.213, "elastic constant C₁₁": 118, "elastic constant C₁₂": 5.4, "elastic constant C₁₃": 5.4, "elastic constant C₃₃": 118, "elastic constant C₄₄": 19.7, "elastic constant C₆₆": 19.7}}], "meta-GGAs": [{"method": "LAK", "program": "VASP 6.6.1", "structure_from": "LAK", "calculation": "small strains", "values": {"bulk modulus": 40.1, "isotropic shear modulus": 29.8, "isotropic Young's modulus": 71.6, "isotropic Poisson's ratio": 0.202, "elastic constant C₁₁": 99.2, "elastic constant C₁₂": 10.5, "elastic constant C₁₃": 10.5, "elastic constant C₃₃": 99.2, "elastic constant C₄₄": 22.7, "elastic constant C₆₆": 22.7}}, {"method": "MS2", "program": "VASP 6.6.1", "structure_from": "MS2", "calculation": "small strains", "values": {"bulk modulus": 43.9, "isotropic shear modulus": 31.4, "isotropic Young's modulus": 76.0, "isotropic Poisson's ratio": 0.211, "elastic constant C₁₁": 123, "elastic constant C₁₂": 4.5, "elastic constant C₁₃": 4.5, "elastic constant C₃₃": 123, "elastic constant C₄₄": 20.0, "elastic constant C₆₆": 20.0}}, {"method": "OFR2", "program": "VASP 6.6.1", "structure_from": "OFR2", "calculation": "small strains", "values": {"bulk modulus": 40.7, "isotropic shear modulus": 32.6, "isotropic Young's modulus": 77.2, "isotropic Poisson's ratio": 0.184, "elastic constant C₁₁": 118, "elastic constant C₁₂": 2.2, "elastic constant C₁₃": 2.2, "elastic constant C₃₃": 118, "elastic constant C₄₄": 21.8, "elastic constant C₆₆": 21.8}}, {"method": "revTPSS", "program": "VASP 6.6.1", "structure_from": "revTPSS", "calculation": "small strains", "values": {"bulk modulus": 44.0, "isotropic shear modulus": 31.0, "isotropic Young's modulus": 75.4, "isotropic Poisson's ratio": 0.214, "elastic constant C₁₁": 122, "elastic constant C₁₂": 4.7, "elastic constant C₁₃": 4.7, "elastic constant C₃₃": 122, "elastic constant C₄₄": 19.6, "elastic constant C₆₆": 19.6}}, {"method": "r²SCAN", "program": "our DFT code", "structure_from": "r²SCAN", "calculation": "small strains", "values": {"bulk modulus": 42.0, "isotropic shear modulus": 31.2, "isotropic Young's modulus": 75.0, "isotropic Poisson's ratio": 0.203, "elastic constant C₁₁": 110, "elastic constant C₁₂": 7.9, "elastic constant C₁₃": 7.9, "elastic constant C₃₃": 110, "elastic constant C₄₄": 22.1, "elastic constant C₆₆": 22.1}, "vCPU_hours": 0.36, "longest_run": "Our DFT code, r²SCAN relaxation in a fixed cell for the elastic constants (2 atoms, 19×19×19 k-mesh, 1 step): 67 s on 16 vCPUs (Intel Xeon)"}, {"method": "r²SCAN", "program": "VASP 6.6.1", "structure_from": "r²SCAN", "calculation": "small strains", "values": {"bulk modulus": 42.0, "isotropic shear modulus": 31.2, "isotropic Young's modulus": 75.0, "isotropic Poisson's ratio": 0.203, "elastic constant C₁₁": 110, "elastic constant C₁₂": 7.9, "elastic constant C₁₃": 7.9, "elastic constant C₃₃": 110, "elastic constant C₄₄": 22.1, "elastic constant C₆₆": 22.1}}, {"method": "r²SCAN+D3", "program": "our DFT code", "structure_from": "r²SCAN+D3", "calculation": "small strains", "values": {"bulk modulus": 44.5, "isotropic shear modulus": 33.0, "isotropic Young's modulus": 79.3, "isotropic Poisson's ratio": 0.203, "elastic constant C₁₁": 121, "elastic constant C₁₂": 6.4, "elastic constant C₁₃": 6.4, "elastic constant C₃₃": 121, "elastic constant C₄₄": 22.4, "elastic constant C₆₆": 22.4}, "vCPU_hours": 0.15, "longest_run": "Our DFT code, r²SCAN+D3 relaxation in a fixed cell for the elastic constants (2 atoms, 19×19×19 k-mesh, 1 step): 17 s on 16 vCPUs (Intel Xeon)"}, {"method": "r²SCAN+D4", "program": "our DFT code", "structure_from": "r²SCAN+D4", "calculation": "small strains", "values": {"bulk modulus": 43.4, "isotropic shear modulus": 32.2, "isotropic Young's modulus": 77.4, "isotropic Poisson's ratio": 0.202, "elastic constant C₁₁": 116, "elastic constant C₁₂": 7.1, "elastic constant C₁₃": 7.1, "elastic constant C₃₃": 116, "elastic constant C₄₄": 22.3, "elastic constant C₆₆": 22.3}, "vCPU_hours": 0.21, "longest_run": "Our DFT code, r²SCAN+D4 relaxation in a fixed cell for the elastic constants (2 atoms, 19×19×19 k-mesh, 1 step): 26 s on 16 vCPUs (Intel Xeon)"}, {"method": "r²SCAN+rVV10", "program": "our DFT code", "structure_from": "r²SCAN+rVV10", "calculation": "small strains", "values": {"bulk modulus": 44.9, "isotropic shear modulus": 32.9, "isotropic Young's modulus": 79.3, "isotropic Poisson's ratio": 0.206, "elastic constant C₁₁": 121, "elastic constant C₁₂": 6.8, "elastic constant C₁₃": 6.8, "elastic constant C₃₃": 121, "elastic constant C₄₄": 22.3, "elastic constant C₆₆": 22.3}, "vCPU_hours": 0.31, "longest_run": "Our DFT code, r²SCAN+rVV10 relaxation in a fixed cell for the elastic constants (2 atoms, 19×19×19 k-mesh, 1 step): 47 s on 16 vCPUs (Intel Xeon)"}, {"method": "r²SCAN+rVV10, Reuss's bound at 300 K", "program": "Our DFT code; the learned potential PET-OMat", "structure_from": "r²SCAN+rVV10", "calculation": "quasi-harmonic phonons", "notes": ["Learned potentials only chose its wavevectors and screened its stability."], "values": {"bulk modulus": 43.4}, "details": {"bulk modulus": "and 45.6 at 0 K without vibrations"}, "vCPU_hours": 11, "longest_run": "Our DFT code, r²SCAN+rVV10 single point (8 atoms, 128 k-points): 6.7 min on 16 vCPUs (Intel Xeon)"}, {"method": "SCAN", "program": "VASP 6.6.1", "structure_from": "SCAN", "calculation": "small strains", "values": {"bulk modulus": 41.3, "isotropic shear modulus": 29.8, "isotropic Young's modulus": 72.1, "isotropic Poisson's ratio": 0.209, "elastic constant C₁₁": 112, "elastic constant C₁₂": 6.1, "elastic constant C₁₃": 6.1, "elastic constant C₃₃": 112, "elastic constant C₄₄": 20.0, "elastic constant C₆₆": 20.0}}], "hybrid functionals": [{"method": "B3LYP", "program": "our DFT code", "structure_from": "B3LYP", "calculation": "small strains in a hybrid", "caution": "Some of these results are doubtful; see the notes after them.", "values": {"bulk modulus": 35.4, "isotropic shear modulus": 25.1, "isotropic Young's modulus": 60.9, "isotropic Poisson's ratio": 0.214, "elastic constant C₁₁": 80.8, "elastic constant C₁₂": 12.8, "elastic constant C₁₃": 12.8, "elastic constant C₃₃": 80.8, "elastic constant C₄₄": 20.5, "elastic constant C₆₆": 20.5}, "vCPU_hours": 0.96, "longest_run": "Our DFT code, B3LYP relaxation in a fixed cell for the elastic constants (2 atoms, 9×9×9 k-mesh, 1 step): 79 s on 16 vCPUs (Intel Xeon)", "notes_on_the_results": {"notes": ["Our DFT code strained the relaxed crystal in B3LYP. Its stresses aren't corrected for its coarse k-mesh, since r²SCAN may not hold this insulator's state."]}}, {"method": "HSE06", "program": "our DFT code", "structure_from": "HSE06", "calculation": "small strains in HSE06", "notes": ["Our DFT code strained the relaxed crystal in HSE06. Its stresses aren't corrected for its coarse k-mesh, since r²SCAN may not hold this insulator's state."], "values": {"bulk modulus": 38.1, "isotropic shear modulus": 26.5, "isotropic Young's modulus": 64.6, "isotropic Poisson's ratio": 0.217, "elastic constant C₁₁": 92.6, "elastic constant C₁₂": 10.9, "elastic constant C₁₃": 10.9, "elastic constant C₃₃": 92.6, "elastic constant C₄₄": 19.8, "elastic constant C₆₆": 19.8}, "vCPU_hours": 1.9, "longest_run": "Our DFT code, HSE06 relaxation in a fixed cell for the elastic constants (2 atoms, 9×9×9 k-mesh, 1 step): 2.8 min on 16 vCPUs (Intel Xeon)"}, {"method": "HSE06+D3", "program": "our DFT code", "structure_from": "HSE06+D3", "calculation": "small strains in HSE06", "notes": ["Our DFT code strained the relaxed crystal in HSE06+D3. Its stresses aren't corrected for its coarse k-mesh, since r²SCAN may not hold this insulator's state."], "values": {"bulk modulus": 44.5, "isotropic shear modulus": 31.3, "isotropic Young's modulus": 76.0, "isotropic Poisson's ratio": 0.216, "elastic constant C₁₁": 121, "elastic constant C₁₂": 6.5, "elastic constant C₁₃": 6.5, "elastic constant C₃₃": 121, "elastic constant C₄₄": 20.4, "elastic constant C₆₆": 20.4}, "vCPU_hours": 1.2, "longest_run": "Our DFT code, HSE06+D3 relaxation in a fixed cell for the elastic constants (2 atoms, 9×9×9 k-mesh, 1 step): 2.5 min on 16 vCPUs (Intel Xeon)"}, {"method": "HSEsol", "program": "our DFT code", "structure_from": "HSEsol", "calculation": "small strains in a hybrid", "caution": "Some of these results are doubtful; see the notes after them.", "values": {"bulk modulus": 41.5, "isotropic shear modulus": 28.7, "isotropic Young's modulus": 70.1, "isotropic Poisson's ratio": 0.218, "elastic constant C₁₁": 104, "elastic constant C₁₂": 10.2, "elastic constant C₁₃": 10.2, "elastic constant C₃₃": 104, "elastic constant C₄₄": 20.5, "elastic constant C₆₆": 20.5}, "vCPU_hours": 0.5, "longest_run": "Our DFT code, HSEsol relaxation in a fixed cell for the elastic constants (2 atoms, 9×9×9 k-mesh, 1 step): 55 s on 16 vCPUs (AMD EPYC)", "notes_on_the_results": {"notes": ["Our DFT code strained the relaxed crystal in HSEsol. Its stresses aren't corrected for its coarse k-mesh, since r²SCAN may not hold this insulator's state."]}}, {"method": "PBE0", "program": "our DFT code", "structure_from": "PBE0", "calculation": "small strains in a hybrid", "notes": ["Our DFT code strained the relaxed crystal in PBE0. Its stresses aren't corrected for its coarse k-mesh, since r²SCAN may not hold this insulator's state."], "values": {"bulk modulus": 38.5, "isotropic shear modulus": 26.7, "isotropic Young's modulus": 65.0, "isotropic Poisson's ratio": 0.219, "elastic constant C₁₁": 93.1, "elastic constant C₁₂": 11.2, "elastic constant C₁₃": 11.2, "elastic constant C₃₃": 93.1, "elastic constant C₄₄": 19.9, "elastic constant C₆₆": 19.9}, "vCPU_hours": 0.79, "longest_run": "Our DFT code, PBE0 relaxation in a fixed cell for the elastic constants (2 atoms, 9×9×9 k-mesh, 1 step): 92 s on 16 vCPUs (Intel Xeon)"}, {"method": "r²SCAN0", "program": "our DFT code", "structure_from": "r²SCAN0", "calculation": "small strains in a hybrid", "caution": "Some of these results are doubtful; see the notes after them.", "values": {"bulk modulus": 40.9, "isotropic shear modulus": 28.8, "isotropic Young's modulus": 70.0, "isotropic Poisson's ratio": 0.215, "elastic constant C₁₁": 99.6, "elastic constant C₁₂": 11.6, "elastic constant C₁₃": 11.6, "elastic constant C₃₃": 99.6, "elastic constant C₄₄": 21.5, "elastic constant C₆₆": 21.5}, "vCPU_hours": 0.9, "longest_run": "Our DFT code, r²SCAN0 relaxation in a fixed cell for the elastic constants (2 atoms, 9×9×9 k-mesh, 1 step): 83 s on 16 vCPUs (AMD EPYC)", "notes_on_the_results": {"notes": ["Our DFT code strained the relaxed crystal in r²SCAN0. Its stresses aren't corrected for its coarse k-mesh, since r²SCAN may not hold this insulator's state."]}}, {"method": "r²SCANh", "program": "our DFT code", "structure_from": "r²SCANh", "calculation": "small strains in a hybrid", "notes": ["Our DFT code strained the relaxed crystal in r²SCANh. Its stresses aren't corrected for its coarse k-mesh, since r²SCAN may not hold this insulator's state."], "values": {"bulk modulus": 41.2, "isotropic shear modulus": 29.8, "isotropic Young's modulus": 72.0, "isotropic Poisson's ratio": 0.209, "elastic constant C₁₁": 103, "elastic constant C₁₂": 10.2, "elastic constant C₁₃": 10.2, "elastic constant C₃₃": 103, "elastic constant C₄₄": 21.9, "elastic constant C₆₆": 21.9}, "vCPU_hours": 1.3, "longest_run": "Our DFT code, r²SCANh relaxation in a fixed cell for the elastic constants (2 atoms, 9×9×9 k-mesh, 1 step): 2.4 min on 16 vCPUs (Intel Xeon)"}], "the RPA": [{"method": "RPA", "program": "our DFT code", "structure_from": "r²SCAN+rVV10", "calculation": "the RPA on the bulk modulus", "uncertainty_of_the_calculation": {"bulk modulus": 2.0}, "values": {"bulk modulus": 44.6}, "vCPU_hours": 69, "longest_run": "Our DFT code, RPA@r²SCAN total energy with its ground state (2 atoms, 5×5×5 k-mesh, 351 empty bands, 400 eV response cutoff): 16 min on 32 vCPUs (AMD EPYC)"}]}, "without_a_value": [{"methods": ["AFQMC on the volume"], "why": "Our set-up doesn't run it: AFQMC isn't set up for Yb, for want of an atomic dataset with which its Hartree–Fock and RPA parts are known to be sound."}, {"methods": ["quasi-harmonic phonons in a learned potential (potential: PET-MAD)"]}, {"methods": ["quasi-harmonic phonons in a learned potential (potential: PET-OMAD)"]}]}